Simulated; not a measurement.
{"formula": "Be3Al2Si6O18", "space_group": "P6/mcc", "property": "relaxed structure and ground state", "method": {"name": "r²SCAN+D3", "program": "dft", "in_general": "The crystal is relaxed with density functional theory in a plane-wave PAW code, using r²SCAN+D3, with spin. That is r²SCAN, a meta-GGA functional, with the D3(BJ) correction for dispersion forces. DFT starts from a learned potential's guess (PET-MAD or PET-OMat) where that lies near the starting structure, and from the starting structure too where the guess goes far. A few collinear magnetic orders are tried wherever a moment survives, and the relaxation keeps the starting symmetry unless such an order lowers it. All this is at 0 K, for perfectly ordered crystals, without zero-point energy, spin–orbit coupling or a Hubbard U. D3 adds an attraction between pairs of atoms, whose strength goes by their elements and their numbers of neighbours. It is used with Becke–Johnson damping and without its three-body term. D4 has one, but its pair terms differ too, since they depend on charges and have other fitted numbers. In the binding between layers, chains or molecules, that difference outweighed the triples in about half of 38 crystals that we compared. For some elements the pairs' strength can change abruptly with the number of neighbours, which put steps of up to 75 meV per atom in the energies of their measured crystals as we scaled the cells. Such steps turned up with Cr, Mn, Fe, Co, Ni, Ge, Mo, Tc, Ru, Pd, In, Sn, W, Re, Tl and Pb, though seldom with some of them."}, "structure": {"cell": {"a": 9.2, "c": 9.193}, "sites": [["Be", "6f", 0.5, 0, 0.25], ["Al", "4c", "1/3", "2/3", 0.25], ["Si", "12l", 0.1158, 0.3881, 0], ["O", "12l", 0.0738, 0.7633, 0], ["O", "24m", 0.1453, 0.4991, 0.1455]], "relaxed_in": "r²SCAN+D3", "starting_structure": "a measured one from the Crystallography Open Database", "before_relaxation": {"space_group": "P6/mcc", "cell": {"a": 9.208, "c": 9.188}, "sites": [["Be", "6f", 0.5, 0, 0.25], ["Al", "4c", "1/3", "2/3", 0.25], ["Si", "12l", 0.1159, 0.3876, 0], ["O", "12l", 0.0734, 0.7631, 0], ["O", "24m", 0.1456, 0.4985, 0.1453]]}}, "values": {"volume_Å3_per_atom": 11.62, "density_g_per_cm3": 2.65, "formation_energy_eV_per_atom": -3.088, "band_gap_eV": 6.16, "least_direct_gap_eV": 6.24, "magnetic_order": "none"}, "measured": ["Measured at an unlisted temperature: a = 9.208 Å and c = 9.188 Å (Hazen et al., American Mineralogist 71, 977, 1986; COD 9001018). The relaxed volume is 0.1% smaller. In the measured cell, the relaxed fractional coordinates put every atom within 0.01 Å of its measured place."], "notes_on_the_results": {"notes": ["Relaxed Be₃Al₂Si₆O₁₈: space group P6/mcc, 58 atoms in the primitive cell, 11.62 Å³ per atom, 2.65 g/cm³", "Neighbours: Be has 4 O at 1.65 Å [BeO₄, with angles of 91, 109 and 132°]. Al has 6 O at 1.90 Å [AlO₆ octahedron, angles 76 to 97°]. Si has 4 O (1 at 1.59, 1 at 1.60 and 2 at 1.62 Å) [SiO₄ tetrahedron]. O1 has 2 Si at 1.59 and 1.60 Å (168° apart). O2 has 1 Si at 1.62 Å, 1 Be at 1.65 Å and 1 Al at 1.90 Å. The shortest Be–Al distance is 2.66 Å, Be–Si 2.93 Å, Si–Si 3.18 Å and Al–Si 3.27 Å.", "Formation energy: −3.088 eV per atom, from hcp Be (space group P6_3/mmc), fcc Al (space group Fm-3m), Si (space group Fd-3m) and O₂ molecules.", "Magnetism: no moments survive from a start with parallel spins.", "Band gap (r²SCAN+D3): 6.16 eV, indirect, from K to Γ. The least direct gap is 6.24 eV, at Γ."]}, "run_times": {"this_calculation": ["The learned potential PET-MAD, first guess at the structure, which DFT may not use (58 atoms): 14 s on 4 vCPUs (Intel Xeon).", "r²SCAN+D3 single point, 2 runs (58 atoms): 9 s (4×4×4 k-mesh) and 22 s (3×3×3 k-mesh, spin-polarised) on 16 vCPUs (AMD EPYC).", "r²SCAN+D3 relaxation (58 atoms, 3×3×3 k-mesh, 4 steps): 23 s on 16 vCPUs (AMD EPYC).", "r²SCAN+D3 single point with band energies, 3 runs (58 atoms, 3×3×3 k-mesh): from 12 s (bands at 12 k-points) to 41 s (bands at 40 k-points) on 16 vCPUs, summing to 65 s.", "s-dftd3, D3 dispersion energies at several volumes (58 atoms): 1 s on 4 vCPUs (AMD EPYC).", "Together these used 33 vCPU-minutes."]}}